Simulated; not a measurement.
{"series": "Pt(PF3)2* → Pt(PF3)* + PF3* on PtSi(011)", "what_changes": "the layer that covers the face", "about": "These values are gathered from the members' own records, and the series may have further members that aren't given here. A pair of members is compared in the methods that have both. The methods disagree on it if two put it in opposite orders, each by more than any stated margin, and it's otherwise too close to tell if one is within that margin. Signs are counted likewise. A percentage is null where the mean size is within the margin. Agreement between methods doesn't show that they're right.", "quantities": [{"quantity": "the top above the reactants, in eV", "methods_and_checks": ["Plane-wave PAW DFT. rev-vdW-DF2 made the structures and vibrations, from starts that learned potentials proposed, and r²SCAN+rVV10, optB88-vdW and RPBE are single points on those structures. optB88-vdW is close kin to rev-vdW-DF2, so their agreement shows little. RPBE has no dispersion, so it binds large fragments too weakly, to the slab and to each other. A star marks what is adsorbed. Energies are electronic, with no zero-point energy unless they say so. PET-MAD ran with D3 dispersion. A covered cell keeps its whole layer, and no barrier to getting through that is counted. Against 15 barriers of small molecules on Ru, Rh, Ir and NiAl, derived from measurements (three are those of functionals that match molecular beams, one of them RPBE), the mean absolute error was 0.41 eV (46% of the mean size) in rev-vdW-DF2, 0.50 (55%) in r²SCAN+rVV10, 0.35 (39%) in optB88-vdW and 0.16 (18%) in RPBE. On average rev-vdW-DF2 put the 7 from the gas 0.56 eV (77%) too low, the 5 splittings on the surface 0.29 eV (31%) too low and the 3 recombinations 0.28 eV (22%) too high. In rev-vdW-DF2, 29 differences between them of over 0.2 eV (0.87 on average) were 58% off, and 86% had the right sign. So rev-vdW-DF2 missed our pass mark (0.2 eV and 25%, with differences under 50% off and 85% right in sign). RPBE met it. Trends between faces are barely tested. No measured case had a halogen, a precursor or a large ligand, or was on Mo or a silicide. That check is of clean faces. Among spectators only two values were checked, water's binding among O on Ru and CO's barrier to burning among O on Rh (with 0.44 of a layer, against the measured 0.5), and the mean absolute error was 0.18 eV (20% of the mean size) in rev-vdW-DF2, 0.33 (37%) in r²SCAN+rVV10, 0.18 (21%) in optB88-vdW and 0.27 (30%) in RPBE. These are too few for a pass."], "members": [{"member": "none", "rev-vdW-DF2": 0.89, "r²SCAN+rVV10": 1.08, "optB88-vdW": 0.85, "RPBE": 0.93}, {"member": "Si*, 16 in the cell, or 10.1 a nm²", "rev-vdW-DF2": 0.49, "r²SCAN+rVV10": 0.7, "optB88-vdW": 0.42, "RPBE": 0.45}], "agreement": {"margin": 0.05, "all methods but RPBE": {"on_each_member's_sign": {"agree": 2, "disagree": 0}, "on_each_pair's_order": {"agree": 1, "disagree": 0}}, "all methods": {"on_each_member's_sign": {"agree": 2, "disagree": 0}, "on_each_pair's_order": {"agree": 1, "disagree": 0}}, "r²SCAN+rVV10 against rev-vdW-DF2": {"on_each_member's_sign": {"agree": 2, "disagree": 0}, "on_each_pair's_order": {"agree": 1, "disagree": 0}, "mean_difference": 0.2, "mean_absolute_difference_as_percent_of_the_mean_size": 29.0, "mean_absolute_difference_in_changes_between_members_as_percent_of_their_mean_size": 5.0}, "optB88-vdW against rev-vdW-DF2": {"on_each_member's_sign": {"agree": 2, "disagree": 0}, "on_each_pair's_order": {"agree": 1, "disagree": 0}, "mean_difference": -0.055, "mean_absolute_difference_as_percent_of_the_mean_size": 8.0, "mean_absolute_difference_in_changes_between_members_as_percent_of_their_mean_size": 7.5}, "RPBE against rev-vdW-DF2": {"on_each_member's_sign": {"agree": 2, "disagree": 0}, "on_each_pair's_order": {"agree": 1, "disagree": 0}, "mean_difference": 0.0, "mean_absolute_difference_as_percent_of_the_mean_size": 5.8, "mean_absolute_difference_in_changes_between_members_as_percent_of_their_mean_size": 20.0}}}]}